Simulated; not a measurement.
{"fragment": "Cu(CH3CH(CH3)NC(CH3)NC(CH3)CH3)", "formula": "CuC8H16N2", "face": "θ-CuAl₂(101)", "about": "Part of a network of reactions for the thermal atomic layer deposition of CuAl2 on itself. The slab was cut from the crystal at rev-vdW-DF2's lattice (a = 6.044, c = 4.870 Å), and is 6.3 Å thick, with its lowest 42% of atoms held and Al and Cu outermost. In rev-vdW-DF2 its surface energy is 20% above that of the lowest face that was tried, (001), at chemical potentials midway between those of the film's equilibria with its two neighbouring solids. In rev-vdW-DF2's tests of this slab with Cl, CO and an adatom, a finer k-mesh than the energies' moved an energy of adsorption by up to 0.03 eV (2.5%), a wider cell (where the site was the same) by 0.01 eV (1.1%), and more held layers by 0.11 eV (10.4%), where the percentages are of those energies' mean size. By rev-vdW-DF2's static energies this ending would take up more Al even at the film's Al-poor limit, so a lone fragment here binds to a face that would probably be partly covered. The film is taken to be this form of the crystal, though it may grow in another, or be amorphous.", "method": "Plane-wave PAW DFT. rev-vdW-DF2 made the structures and vibrations, from starts that learned potentials proposed, and r²SCAN+rVV10, optB88-vdW and RPBE are single points on those structures. optB88-vdW is close kin to rev-vdW-DF2, so their agreement shows little, and RPBE has no dispersion, so it binds large fragments too weakly. A star marks what is adsorbed. Each fragment is alone in its cell on a clean face, where a film that grows is crowded and rough. Energies are electronic, with no zero-point energy unless they say so. The slab is Al64Cu32, with its lowest 40 atoms held, in a cell of 1.88 nm² by 25 Å, with a dipole correction. Its k-mesh is 2×2 shifted for structures and 2×2 shifted for energies, which are extrapolated from a Gaussian smearing of 0.2 eV. Each energy had a search for lower electronic states. rev-vdW-DF2's also tested for a magnet, and the other methods have spin only where it found one. Free molecules and solids were relaxed in rev-vdW-DF2 too, in cells and meshes of their own, and each method has one cutoff for them and the slab. Atoms count as bonded within 1.22 times the sum of their covalent radii plus 0.1 Å, and hollows of different stacking aren't told apart. Wavenumbers are with the slab held still, so by the reduced mass the stretch of a bond to one of its atoms is too low, by up to about half where that atom is much the lighter.", "search": "The learned potential PET-MAD relaxed 112 starts, which were made by docking it at random sites. It then tried 96 changes to the lowest. Another learned potential relaxed 144 more starts. DFT relaxed 4 of the proposed structures.", "known_errors": ["Against 9 binding energies of H, O and small molecules on Ru, Rh and Ir, derived from measurements, the mean absolute error was 0.33 eV (29% of the mean size) in rev-vdW-DF2, 0.49 (43%) in r²SCAN+rVV10, 0.33 (29%) in optB88-vdW and 0.29 (25%) in RPBE. In rev-vdW-DF2, all of them were too strong. RPBE's error is mostly that of NH₃ and two alkanes, which it binds too weakly or not at all. In rev-vdW-DF2, 7 differences between them of over 0.2 eV (0.61 on average) were 25% off, and 100% had the right sign. So rev-vdW-DF2 missed our pass mark (0.2 eV and 25%, with differences under 50% off and 85% right in sign). Trends between faces are barely tested. No measured case had a halogen, a precursor or a large ligand, or was on Mo or a compound.", "In all 26 whole reactions that were checked against tabulated enthalpies (of metal halides, carbonyls and RuO₄), all four methods put the way from the gaseous precursor to the film too far uphill, by a mean 1.6 to 1.9 eV a molecule (47% to 57% of the mean size). Their spread doesn't show this error, and how it's shared among the steps is unknown.", "A random 75 early fragments were searched again, about three times as hard and from another seed. In rev-vdW-DF2 that found a state over 0.1 eV lower (3% of a mean formation energy) in 6 of them, by at most 0.8 eV. The larger ones among them had had about 50 to 65 starts on PET-MAD, where later ones have 112."], "first_starts_that_became_something_else_on_PET-MAD": {"Cu* + CH3CH(CH3)NC(CH3)NC(CH3)CH3*": 5}, "formation_energy_eV": {"reaction": "Cu(solid) + 8 CH4(g) + 2 NH3(g) → Cu(CH3CH(CH3)NC(CH3)NC(CH3)CH3)* + 11 H2(g)", "rev-vdW-DF2": 5.86, "r²SCAN+rVV10": 6.77, "optB88-vdW": 5.63, "RPBE": 8.9, "range": "3.27 eV, 48% of their mean size (1.14 eV without RPBE)", "signs": "agree"}, "in_rev-vdW-DF2": {"bonded": "Cu to 5 Al and 1 Cu; C to 1 Al; N to 1 Al", "bonds_to_the_slab_Å": {"Cu1–Al(s)": [2.42, 2.52, 2.58, 2.65, 2.86], "Cu1–Cu(s)": [2.58], "C6–Al(s)": [2.07], "N11–Al(s)": [1.94]}, "own_bonds_Å": {"C2–C6": 1.54, "C6–C7": 1.54, "C6–N11": 1.5, "N11–C12": 1.36, "C12–C13": 1.51, "Cu1–N17": 1.97, "C12–N17": 1.33, "N17–C18": 1.48, "C18–C20": 1.53, "C18–C24": 1.53}, "bader_charge_e": -2.11, "bader_charges_e": {"Cu1": -0.73, "C2": -0.01, "C6": -0.26, "C7": 0.01, "N11": -1.34, "C12": 0.98, "C13": 0.02, "N17": -1.11, "C18": 0.35, "C20": 0.02, "C24": 0.01}, "work_function_eV": {"clean": 4.58, "with_it": 3.94}, "d_band_centre_of_the_bonded_atoms_when_clean_eV": -3.3, "largest_move_of_a_slab_atom_Å": 0.61, "poses_and_their_eV_above_it_on_the_structures_mesh": [["Cu to 5 Al and 1 Cu; C to 1 Al; N to 1 Cu; N to 1 Al", -0.01], ["Cu to 5 Al and 1 Cu; C to 1 Al; N to 1 Al", 0.0], ["Cu to 5 Al and 1 Cu; C to 1 Al; N to 1 Al (×2)", 0.02], ["Cu to 5 Al and 1 Cu; C to 1 Al; N to 1 Al and 1 Cu; N to 1 Al", 0.05]], "structure_Å": "Cu1 0.00 0.00 0.48; C2 -3.40 3.73 2.43; H3 -3.98 4.66 2.32; H4 -3.40 3.49 3.50; H5 -3.95 2.93 1.91; C6 -1.99 3.91 1.82; C7 -1.17 4.98 2.57; H8 -1.64 5.97 2.45; H9 -1.10 4.81 3.66; H10 -0.15 5.03 2.17; N11 -1.25 2.63 1.62; C12 -1.01 1.72 2.61; C13 -1.30 2.07 4.05; H14 -1.60 3.10 4.17; H15 -2.10 1.42 4.45; H16 -0.40 1.91 4.66; N17 -0.50 0.53 2.31; C18 -0.12 -0.39 3.40; H19 -0.69 -0.14 4.31; C20 1.38 -0.24 3.71; H21 1.98 -0.55 2.84; H22 1.66 -0.88 4.57; H23 1.64 0.80 3.95; C24 -0.47 -1.84 3.07; H25 0.13 -2.20 2.22; H26 -1.53 -1.95 2.82; H27 -0.24 -2.48 3.93; Al(s) 0.39 0.07 -1.91; Al(s) -0.48 2.39 -0.14; Al(s) 0.03 -2.62 -0.67; Cu(s) 2.12 -1.25 -0.28; Al(s) -2.55 -0.49 -0.03; Al(s) 2.18 1.27 -0.02; Al(s) -2.41 4.73 -0.03"}, "run_times": ["a search for a fragment's poses with the learned potential PET-MAD (123 atoms): 1,568 s on 16 vCPUs (AMD EPYC).", "relaxations with a learned potential, and not DFT (123 atoms): 43 s on one shared H100.", "rev-vdW-DF2 relaxation of a slab, 5 runs (96 to 123 atoms): 142 to 1,394 s each on 16 vCPUs (AMD EPYC, Intel Xeon).", "rev-vdW-DF2 single point on a slab, with a search for lower electronic states, 4 runs (96 to 123 atoms): 40 to 266 s each on 16 vCPUs (AMD EPYC, Intel Xeon).", "r²SCAN+rVV10 single point on a slab, with a search for lower electronic states, 2 runs (96 to 123 atoms): 136 s each on 16 vCPUs (AMD EPYC, Intel Xeon).", "optB88-vdW single point on a slab, with a search for lower electronic states, 2 runs (96 to 123 atoms): 31 to 50 s each on 16 vCPUs (AMD EPYC).", "RPBE single point on a slab, with a search for lower electronic states, 2 runs (96 to 123 atoms): 27 to 29 s each on 16 vCPUs (AMD EPYC).", "rev-vdW-DF2 force constants of an adsorbate by finite differences in the DFT code, 5 runs (123 atoms): 773 to 2,884 s each on 16 vCPUs (AMD EPYC, Intel Xeon)."]}